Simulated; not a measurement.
{"conductor": "TaN (rock salt)", "space_group": "Fm-3m (225)", "shape": "a free-standing (110) film", "atoms_in_the_bare_cut's_repeat": "Ta3N3", "nominal_thickness_nm_at_r²SCAN's_lattice": 0.47, "series": ["The (110) films of TaN (rock salt)"], "about": "The ballistic conductance counts the channels that are open along the current, with the atoms at rest. It's the most that this perfect periodic structure could pass, with ideal contacts, and isn't a resistivity: a real line conducts far less once it's longer than a mean free path, and roughness can scatter its surface's states most.", "method": "Plane-wave PAW DFT in VASP, in r²SCAN, PBEsol, RPBE and PBEsol+SOC, at 450 eV, with the datasets N and Ta_pv, about 15 Å of vacuum and no dipole correction. The structure is r²SCAN's, and in PBEsol and RPBE it's scaled evenly to that method's own bulk volume, without being relaxed again. PBEsol+SOC adds spin–orbit coupling to PBEsol's converged potential, without further self-consistency. The self-consistent run, which gives the work function, has a Gaussian smearing of 0.06 eV, and k-points that span 60 Å or more. In its fixed potential we took the bands and their slopes at 1205 k-points in r²SCAN, on a mesh that is 3 times as fine near the Fermi level. Our own script then continued each level linearly across its cell of that mesh, found the chemical potential at 300 K, and averaged the number of open channels over the electrons' energies. The bulk's values are calculated likewise, along the same direction. The nominal thickness is that of a layer that holds the conductor's atoms at the bulk's mean volume for an atom. The excess energy is at 0 K, over as much of the bulk crystal as its atoms make. 1 fΩ m² is 10⁻¹⁵ Ω m², and one quantum is 77.5 µS.", "structure_found_by": "It's a flat cut through the crystal. It keeps r²SCAN's bulk lattice along its plane, in the shortest repeat. PBEsol relaxed all its atoms, both as cut and from a shaken start with no symmetry. The shaken one ended no lower, to within 4 meV, so r²SCAN then relaxed the other. Longer repeats and other packings weren't searched, so it needn't be the lowest form, and a real film might reconstruct or break up. r²SCAN's relaxation has 0.1 eV of smearing, and k-points that span 40 Å or more. With those it also tried a start with parallel moments and one with mixed signs. No moment of 0.1 μB stayed that lowers the cell by 3 meV. r²SCAN's final run at that structure had no spin and a conductance along [1-10] of 1.22 per fΩ m². Another start ended 11 meV lower, with a largest moment of 0.11 μB and a conductance along [1-10] of 1.18 per fΩ m². We then relaxed it once more, from that other start, with the final run's settings, and with each stage taking the last one's density. It then lay 12 meV below the first of those two states. The results are all at this last structure, where the other methods start from its moments, and take a start from larger ones only if it ends over 3 meV lower. Another magnetic order may be lower still.", "tests": "Our sums gave free electrons' exact conductance within 1% in one, two and three dimensions, but they can miscount at a node or a small gap, usually upwards, unless the mesh there is very fine. Several metals' bulk conductances are within about 1% of those that a second code, our DFT code, gave by another method, and CoSi's and CuAl2's within 3%. A finer mesh moved most tested bulks' by at most about 1%. In seven films, of Cu, Ru, Mo, NiAl, MoP, CoSi and NbAs, a cutoff of 600 eV, 5 Å more vacuum, denser k-points or a finer mesh for the bands moved r²SCAN's conductance by at most 1.1%, its excess energy by 0.4% and its work function by 0.03 eV (0.7%). ", "lab_check": "The conductance hasn't been checked against measurements. The work functions missed our check, on 24 clean faces of ten elements, in films of 1.5 nm or more, against Derry, Kern and Worth's recommended values (as arXiv:1902.07811 quotes them). On average r²SCAN's were 0.28 eV (5.9%) off, PBEsol's 0.20 eV (4.2%) and RPBE's 0.41 eV (8.7%), mostly too low, where our mark was 5%. Their changes between faces were 38 to 43% off, against a mark of 35%, though about 89% had the right sign.", "doubts": ["Some of these results are doubtful; see the notes after them."], "results": {"r²SCAN": {"ballistic_conductance_along": {"[1-10]": {"in_quanta_of_2e2_over_h_per_nm_of_width": 7.08, "per_area_of_the_cross_section_per_fOhm_m2": 1.17, "the_bulk's_per_fOhm_m2": 1.65, "over_the_bulk's": 0.713, "quanta_with_the_chemical_potential_shifted_by_eV": {"-0.2": 7.26, "-0.1": 7.12, "+0.1": 7.07, "+0.2": 6.9}, "percent_in_the_up_spin": 43, "conductivity_over_the_bulk's_if_all_states_had_one_lifetime": 0.504}, "[001]": {"in_quanta_of_2e2_over_h_per_nm_of_width": 5.63, "per_area_of_the_cross_section_per_fOhm_m2": 0.935, "the_bulk's_per_fOhm_m2": 1.49, "over_the_bulk's": 0.629, "quanta_with_the_chemical_potential_shifted_by_eV": {"-0.2": 5.74, "-0.1": 5.62, "+0.1": 5.7, "+0.2": 5.88}, "percent_in_the_up_spin": 50, "conductivity_over_the_bulk's_if_all_states_had_one_lifetime": 0.439}}, "density_of_states_at_the_chemical_potential_per_eV_and_atom_of_the_conductor": 0.393, "the_bulk's_density_of_states": 0.388, "work_function_eV": 4.34, "excess_energy_eV_per_atom": 0.6, "excess_energy_per_nominal_surface_J_m2": 2.11, "moments_in_the_atoms'_spheres_muB": {"least": 0.0, "most": 0.12, "sum": 0.24}}, "PBEsol": {"lengths_scaled_by": 0.9947, "ballistic_conductance_along": {"[1-10]": {"in_quanta_of_2e2_over_h_per_nm_of_width": 7.64, "per_area_of_the_cross_section_per_fOhm_m2": 1.28, "the_bulk's_per_fOhm_m2": 1.67, "over_the_bulk's": 0.766, "quanta_with_the_chemical_potential_shifted_by_eV": {"-0.2": 8.07, "-0.1": 8.05, "+0.1": 6.96, "+0.2": 6.35}, "conductivity_over_the_bulk's_if_all_states_had_one_lifetime": 0.504}, "[001]": {"in_quanta_of_2e2_over_h_per_nm_of_width": 6.28, "per_area_of_the_cross_section_per_fOhm_m2": 1.05, "the_bulk's_per_fOhm_m2": 1.5, "over_the_bulk's": 0.699, "quanta_with_the_chemical_potential_shifted_by_eV": {"-0.2": 5.53, "-0.1": 5.74, "+0.1": 6.12, "+0.2": 5.64}, "conductivity_over_the_bulk's_if_all_states_had_one_lifetime": 0.404}}, "density_of_states_at_the_chemical_potential_per_eV_and_atom_of_the_conductor": 0.583, "the_bulk's_density_of_states": 0.391, "work_function_eV": 4.41, "excess_energy_eV_per_atom": 0.661, "excess_energy_per_nominal_surface_J_m2": 2.35, "moments_in_the_atoms'_spheres_muB": "none"}, "RPBE": {"lengths_scaled_by": 1.0086, "ballistic_conductance_along": {"[1-10]": {"in_quanta_of_2e2_over_h_per_nm_of_width": 7.51, "per_area_of_the_cross_section_per_fOhm_m2": 1.24, "the_bulk's_per_fOhm_m2": 1.62, "over_the_bulk's": 0.765, "quanta_with_the_chemical_potential_shifted_by_eV": {"-0.2": 8.04, "-0.1": 7.95, "+0.1": 6.75, "+0.2": 6.26}, "conductivity_over_the_bulk's_if_all_states_had_one_lifetime": 0.514}, "[001]": {"in_quanta_of_2e2_over_h_per_nm_of_width": 5.99, "per_area_of_the_cross_section_per_fOhm_m2": 0.987, "the_bulk's_per_fOhm_m2": 1.45, "over_the_bulk's": 0.679, "quanta_with_the_chemical_potential_shifted_by_eV": {"-0.2": 5.42, "-0.1": 5.69, "+0.1": 5.89, "+0.2": 5.59}, "conductivity_over_the_bulk's_if_all_states_had_one_lifetime": 0.406}}, "density_of_states_at_the_chemical_potential_per_eV_and_atom_of_the_conductor": 0.577, "the_bulk's_density_of_states": 0.413, "work_function_eV": 4.21, "excess_energy_eV_per_atom": 0.498, "excess_energy_per_nominal_surface_J_m2": 1.72, "moments_in_the_atoms'_spheres_muB": "none"}, "PBEsol+SOC": {"lengths_scaled_by": 0.9947, "ballistic_conductance_along": {"[1-10]": {"in_quanta_of_2e2_over_h_per_nm_of_width": 6.35, "per_area_of_the_cross_section_per_fOhm_m2": 1.06, "the_bulk's_per_fOhm_m2": 1.58, "over_the_bulk's": 0.673, "quanta_with_the_chemical_potential_shifted_by_eV": {"-0.2": 7.34, "-0.1": 6.95, "+0.1": 6.31, "+0.2": 5.91}, "conductivity_over_the_bulk's_if_all_states_had_one_lifetime": 0.402}, "[001]": {"in_quanta_of_2e2_over_h_per_nm_of_width": 6.31, "per_area_of_the_cross_section_per_fOhm_m2": 1.05, "the_bulk's_per_fOhm_m2": 1.41, "over_the_bulk's": 0.746, "quanta_with_the_chemical_potential_shifted_by_eV": {"-0.2": 5.37, "-0.1": 5.67, "+0.1": 6.09, "+0.2": 5.59}, "conductivity_over_the_bulk's_if_all_states_had_one_lifetime": 0.43}}, "density_of_states_at_the_chemical_potential_per_eV_and_atom_of_the_conductor": 0.571, "the_bulk's_density_of_states": 0.39}}, "agreement_on_the_conductance_per_area": {"[1-10]": {"range_across_methods_as_percent_of_their_mean": 18, "it_is": "below the bulk's in every method"}, "[001]": {"range_across_methods_as_percent_of_their_mean": 12, "it_is": "below the bulk's in every method"}}, "inside_the_film": {"about": "In r²SCAN. The shares of the conductance along [1-10] weigh each state by its projections on the atoms' spheres, which favour d orbitals.", "layers": 3, "spacings_of_the_top_layers_in_the_bulk_and_here_A": [[1.556, 1.464], [1.556, 1.464]], "percent_of_the_conductance_by_layer_from_the_top": [["TaN", 39.8], ["TaN", 20.5], ["TaN", 39.8]]}, "structure_in_r²SCAN": {"repeat_A": [[3.111, 0.0, 0.0], [0.0, 4.3996, 0.0]], "currents'_directions": {"[1-10]": [1.0, 0.0, 0.0], "[001]": [0.0, 1.0, 0.0]}, "atoms_A": [["N", 0.0, 2.2, 7.535], ["Ta", 0.0, 0.0, 7.636], ["N", 1.556, 0.0, 9.05], ["Ta", 1.556, 2.2, 9.05], ["N", 0.0, 2.2, 10.565], ["Ta", 0.0, 0.0, 10.464]], "their_moments_muB": [0.0, 0.12, 0.0, 0.0, 0.0, 0.12]}, "notes_on_the_results": {"doubts": ["In this crystal's thicker (110) films even the interior relaxes away from rock salt, by about 0.2 Å, to below the ideal crystal that is our reference. So the excess energy for each area keeps falling with thickness (in r²SCAN from 2.11 J/m² at 0.47 nm to 1.21 at 1.87 nm), and isn't a surface energy. Nor is the conductance over the bulk's only an effect of size.", "It has moments in r²SCAN, unlike the bulk in these runs. r²SCAN tends to overestimate a metal's moments, so they may be too large or spurious.", "The methods differ by over half on the largest moment, which is part of their spread.", "In r²SCAN two starts ended in different states of the spins, and this is the lowest that we found."]}, "run_times": ["r²SCAN relaxation of a bulk crystal, in VASP, 2 runs (2 atoms): 19 to 34 s each on 16 vCPUs (AMD EPYC, Intel Xeon).", "r²SCAN bands of a bulk crystal, in VASP (2 atoms): 285 s on 16 vCPUs (Intel Xeon).", "PBEsol relaxation of a bulk crystal, in VASP, 2 runs (2 atoms): 20 to 42 s each on 16 vCPUs (AMD EPYC, Intel Xeon).", "PBEsol bands of a bulk crystal, in VASP (2 atoms): 101 s on 16 vCPUs (Intel Xeon).", "RPBE relaxation of a bulk crystal, in VASP, 2 runs (2 atoms): 15 to 23 s each on 16 vCPUs (AMD EPYC).", "RPBE bands of a bulk crystal, in VASP (2 atoms): 81 s on 16 vCPUs (AMD EPYC).", "PBEsol bands with spin–orbit coupling of a bulk crystal, in VASP (2 atoms): 402 s on 16 vCPUs (Intel Xeon).", "PBEsol relaxation of a film, in VASP, 2 runs (6 atoms): 63 to 259 s each on 16 vCPUs (AMD EPYC, Intel Xeon).", "r²SCAN relaxation of a film, in VASP (6 atoms): 237 s on 16 vCPUs (Intel Xeon).", "r²SCAN single point of a film, in VASP, 4 runs (6 atoms): 590 to 1,490 s each on 16 vCPUs (AMD EPYC, Intel Xeon).", "r²SCAN bands of a film, in VASP, 2 runs (6 atoms): 1,330 to 4,910 s each on 16 vCPUs (AMD EPYC).", "r²SCAN single point of a bulk crystal, in VASP (2 atoms): 103 s on 16 vCPUs (AMD EPYC).", "PBEsol bands of a film, in VASP, 2 runs (6 atoms): 1,496 to 2,766 s each on 16 vCPUs (Intel Xeon).", "PBEsol single point of a bulk crystal, in VASP (2 atoms): 28 s on 16 vCPUs (AMD EPYC).", "RPBE bands of a film, in VASP, 2 runs (6 atoms): 1,137 to 4,525 s each on 16 vCPUs (AMD EPYC).", "RPBE single point of a bulk crystal, in VASP (2 atoms): 48 s on 16 vCPUs (AMD EPYC).", "PBEsol bands with spin–orbit coupling of a film, in VASP, 2 runs (6 atoms): 4,116 to 7,022 s each on 16 vCPUs (Intel Xeon).", "r²SCAN relaxation and then bands of a film, in VASP (6 atoms): 4,801 s on 16 vCPUs (AMD EPYC).", "PBEsol single point of a film, in VASP (6 atoms): 234 s on 16 vCPUs (AMD EPYC).", "RPBE single point of a film, in VASP (6 atoms): 179 s on 16 vCPUs (AMD EPYC)."]}